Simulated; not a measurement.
{"formula": "Y2SnF8", "space_group": "C2/m", "property": "orbital make-up of the electronic states", "method": {"name": "r²SCAN, with Löwdin's projections of the states", "program": "our DFT code", "known_error": "In our tests on 61 crystals, our DFT code and VASP agreed within 0.05 eV on a centre and 1 point on a share nine times in ten, but another choice of orbitals often changes a share by 10 to 60% of itself, and typically moves a centre by 0.1 eV, or by 0.3 for an early metal's d and 0.7 for a metal's p."}, "notes": ["Our DFT code projects the states on free atoms' orbitals, made orthogonal by Löwdin's method, and our own script averages over energy, so counts and shares are approximate.", "A shell's centre is the mean energy of the middle 80% of its filled states, over all its element's atoms, and its marks are the means around their 10% and 90% points. Its count includes its share of the bonds, so a formally empty shell has one too.", "What a shell has below the lowest energy that is counted, as in the 2s bands of N, O and F, is left out, so its count can be short.", "Energies are from the valence-band top, and states are counted down to −12 eV, or −17 for Sn 5s. A shell may have gaps between its marks, so its centre is a mean and needn't be a level. Weight in a distant band can pull a mark far out, and the centre too.", "The shares of the highest filled and the lowest empty state are means over any states that are degenerate with them. Those within 0.3 eV can differ, since a flatter band nearby can outweigh that state.", "The rest of the states lies in shells that aren't named, such as most elements' outer s, or in no orbital, as between the atoms. Most metals' empty p shells aren't projected on, so their neighbours' counts and shares take in part of that weight.", "The d shell of Y is wide enough to take in part of the neighbours' states, so its weight in the filled states can be too high.", "These states are calculated without spin–orbit coupling, which would split Sn 5p.", "The remaining notes are on the crystal's structure and ground state.", "The gap of a halide in r²SCAN is typically 25 to 35% too narrow, by our tests."], "values": {"filled_shells": {"Y 4d": {"electrons_per_atom": 0.9, "centre_eV": -3.54, "lower_mark_eV": -4.5, "upper_mark_eV": -2.2}, "Sn 5s": {"electrons_per_atom": 1.9, "centre_eV": -2.57, "lower_mark_eV": -5.5, "upper_mark_eV": -0.1}, "Sn 5p": {"electrons_per_atom": 0.6, "centre_eV": -3.56, "lower_mark_eV": -4.3, "upper_mark_eV": -2.4}, "F 2p": {"electrons_per_atom": 5.6, "centre_eV": -2.67, "lower_mark_eV": -4.0, "upper_mark_eV": -1.6}}, "shares_within_0.3_eV_of_the_valence_band_top_percent": {"F 2p": 49, "Sn 5s": 48, "Y 4d": 1, "the rest": 2}, "shares_within_0.3_eV_of_the_conduction_band_bottom_percent": {"Sn 5p": 76, "F 2p": 9, "Y 4d": 6, "the rest": 9}, "shares_of_the_highest_filled_state_percent": {"F 2p": 51, "Sn 5s": 46, "Y 4d": 1, "the rest": 2}, "shares_of_the_lowest_empty_state_percent": {"Sn 5p": 76, "Y 4d": 7, "F 2p": 6, "the rest": 10}}, "structure": {"cell": {"a": 6.895, "b": 10.223, "c": 4.235, "beta": 102.14}, "sites": [["Y", "4g", 0, 0.3207, 0], ["Sn", "2c", 0, 0, 0.5], ["F", "4h", 0, 0.246, 0.5], ["F", "4i", 0.3792, 0, 0.7074], ["F", "8j", 0.191, 0.1364, 0.0766]], "relaxed_in": "r²SCAN", "starting_structure": "a calculated one from the Alexandria database"}, "ground_state": {"method": "r²SCAN", "program": "our DFT code", "energy_above_hull_meV_per_atom": 66, "magnetic_order": "none"}, "run_times": {"this_property": ["Our DFT code, r²SCAN single point with density of states (11 atoms, 150 k-points, 1,400-point k-mesh for the density of states): 12 s on 16 vCPUs (AMD EPYC)."]}}